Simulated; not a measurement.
{"material": "amorphous Si₈₇Al₇Ca₆ oxynitride with 76% N", "family": "silicate glasses and oxynitrides", "design": {"base": "Si", "second": "Al", "second_percent": 7, "third": "Ca", "third_percent": 6, "fourth": null, "fourth_percent": 0, "nitrogen": 76}, "nominal_atomic_percent": {"Al": 2.94, "Ca": 2.52, "N": 44.07, "O": 13.92, "Si": 36.55}, "method": "The learned potential PET-MAD-S 1.6 cooled 6 melts of about 100 atoms (starting temperature 3700 to 4300 K) at 82 to 94 K/ps, with its pressure corrected to DFT's, to 45% of their starting temperature, and then to 300 K in a few ps. r²SCAN+rVV10 then relaxed each glass's atoms and volume at 0 K. Springs kept the hot anions from pairing. So fast a quench leaves more disorder than a real glass has, and the composition may really crystallise or unmix. VASP then calculated the cells in r²SCAN+rVV10 at one k-point, without spin. A cell counts as relaxed if no force is over 0.15 eV/Å. A learned potential proposes how the ions follow a strain or a field, and directions in which it slides are pinned. That can leave one cell's modulus a fifth too high. The moduli are Voigt's averages, an upper bound. Neighbours are counted within 1.32 times the cation's usual distance to its three nearest anions, and their means are over the cations. The mean bond length averages each kind of bond's median. The formation energy is from the elements' crystals and molecules, whose runs had their own cutoff and k-meshes, with no correction. The electrons' responses are plain r²SCAN's. The spectrum is of independent electrons on a finer mesh, with the empty bands raised by HSE06's shift. Tauc's line is fitted where α is 30,000 to 200,000 per cm, and no gap is given where it ends well below the cells' lowest transitions. The index is at 633 nm, from ε∞ in a finite field, with that spectrum's dispersion.", "check_against_measurements": {"summary": "Against measurements on dense films and bulk glasses of oxides and oxynitrides, this method's mean error, and its root-mean-square error in a change, were: density 1% low and 5% (45 cases); Young's modulus 18% low and 21% (29 cases); index 1% high and 3% (34 cases); dielectric constant κ 3% low and 37% (76 cases); Tauc gap 13% low and 23% (31 cases, and 1 with no value). Over amorphous materials of all sorts, they were 1% high and 2% for 50 bond lengths, and 1% high and 13% for 53 coordination numbers. No formation energy or thermal conductivity was compared.", "properties": {"density": {"bar": "met", "least_change_taken_as_resolved": "12%"}, "Young's modulus": {"bar": "missed, with an error in a change of 21% (23% among films), against a bar of 11% and 64% for predicting no change", "least_change_taken_as_resolved": "26%"}, "refractive index": {"bar": "missed, with an error in a change of 4.1% among films, against a bar of 3.5% and 19% for predicting no change", "least_change_taken_as_resolved": "7%"}, "dielectric constant κ": {"bar": "missed, with an error in a change of 37% (45% among films), against a bar of 15% and 90% for predicting no change", "least_change_taken_as_resolved": "45%"}, "Tauc gap": {"bar": "missed, with an error in a change of 23%, against a bar of 9% and 39% for predicting no change", "least_change_taken_as_resolved": "26%"}, "mean bond length": {"bar": "missed, with an error in a change of 2.7% among films, against a bar of 2% and 22% for predicting no change", "least_change_taken_as_resolved": "4%"}, "mean coordination number": {"bar": "missed, with an error in a change of 13% (15% among films), against a bar of 10% and 69% for predicting no change", "least_change_taken_as_resolved": "17%"}}}, "density_g_per_cm3": {"mean": 2.951, "standard_error": 0.017, "cells": 6}, "youngs_modulus_gpa": {"mean": 200.036, "standard_error": 4.475, "cells": 6}, "refractive_index": {"mean": 1.923, "standard_error": 0.003, "cells": 4}, "static_dielectric_constant": {"mean": 8.583, "standard_error": 0.248, "cells": 4}, "tauc_gap_ev": {"mean": 4.738, "standard_error": 0.168, "cells": 4}, "mean_coordination": {"mean": 4.131, "standard_error": 0.016, "cells": 6}, "mean_bond_length_angstrom": {"mean": 1.799, "standard_error": 0.005, "cells": 6}, "formation_energy_ev_per_atom": {"mean": -1.514, "standard_error": 0.004, "cells": 6}, "reuss_lower_bound_on_youngs_modulus_gpa": 186.328, "neighbours": {"Al": {"N": {"number": 3.167, "median_distance_angstrom": 1.881}, "O": {"number": 1.0, "median_distance_angstrom": 1.778}}, "Ca": {"N": {"number": 4.0, "median_distance_angstrom": 2.511}, "O": {"number": 2.133, "median_distance_angstrom": 2.502}}, "N": {"Al": {"number": 0.216, "median_distance_angstrom": 1.881}, "Ca": {"number": 0.227, "median_distance_angstrom": 2.511}, "Si": {"number": 2.72, "median_distance_angstrom": 1.735}}, "O": {"Al": {"number": 0.214, "median_distance_angstrom": 1.778}, "Ca": {"number": 0.381, "median_distance_angstrom": 2.502}, "Si": {"number": 1.857, "median_distance_angstrom": 1.649}}, "Si": {"N": {"number": 3.279, "median_distance_angstrom": 1.735}, "O": {"number": 0.712, "median_distance_angstrom": 1.649}}}, "spectrum": {"note": "Near and below the gap it includes the defect states that so fast a quench leaves.", "photon_energy_ev": [3.7, 4.2, 4.7, 5.2, 5.7, 6.2, 6.7, 7.2, 7.7], "epsilon_2": [0.001, 0.013, 0.044, 0.174, 0.375, 0.709, 1.33, 1.808, 2.438]}, "notes_on_the_results": {"remarks": ["HSE06's highest filled and lowest empty levels at Γ, which may be a defect's, lie 3.75, 4.30, 4.34, 3.97 eV apart in the cells. It puts the six levels on each side of the gap 0.94 eV further apart, on average, than r²SCAN does.", "Tauc's line is fitted to the cells' mean r²SCAN spectrum of independent electrons, raised by that much, where α is 30,000 to 200,000 cm⁻¹. α first reaches 10,000 cm⁻¹ at 5.00 eV and 100,000 cm⁻¹ at 6.25 eV.", "The cells' own indices are 1.929, 1.919, 1.928, 1.918, and those cells' mean density is 2.928 g/cm³."]}, "run_times": ["melt and quench on the learned potential PET-MAD-S 1.6 (with VASP's single points, to correct its pressure), 6 runs (98 to 102 atoms): 5,792 to 11,791 s each on 4 vCPUs (AMD EPYC).", "r²SCAN+rVV10 relaxation in VASP, 6 runs (98 to 102 atoms): 163 to 736 s each on 16 vCPUs (AMD EPYC, Intel Xeon).", "r²SCAN response to a field in VASP, 4 runs (98 to 102 atoms): 431 to 1,408 s each on 16 vCPUs (AMD EPYC, Intel Xeon).", "r²SCAN+rVV10 force constants in VASP, 4 runs (98 to 102 atoms): 517 to 703 s each on 16 vCPUs (AMD EPYC, Intel Xeon).", "r²SCAN+rVV10 elastic constants in VASP, 6 runs (98 to 102 atoms): 741 to 1,316 s each on 16 vCPUs (AMD EPYC, Intel Xeon).", "HSE06 levels in VASP, 4 runs (98 to 102 atoms): 126 to 173 s each on 16 vCPUs (AMD EPYC).", "r²SCAN optical spectrum in VASP, 4 runs (98 to 102 atoms): 423 to 564 s each on 16 vCPUs (AMD EPYC, Intel Xeon)."]}